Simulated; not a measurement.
{"formula": "InCl", "space_group": "P2_13", "property": "the gap and the moments in a hybrid functional", "method": {"name": "a hybrid functional, starting from the crystal as relaxed in r²SCAN+rVV10", "program": "dft", "settings": {"hybrid": "B3LYP"}, "run_in": "B3LYP", "as_run": ["The DFT code calculated the crystal as relaxed in r²SCAN+rVV10, with no atom moved, in B3LYP, which has 20% exact exchange at every range, with parameters fitted to molecules."], "in_general": "Bands and any moments are made self-consistent in the hybrid from the ground state's magnetic order, with atoms held and without spin–orbit coupling. The less a crystal screens, the more exact exchange it needs. In our tests against 125 nonmagnetic solids' measured gaps, HSE06 was mostly nearer where PBE0 gave under 5 eV, which averaged 0.5 too wide. PBE0 was nearer above. Beyond 6.5 eV both fell short. The DFT code gives the levels and the moments, and our own scripts find the band edges among them."}, "notes": ["The DFT code calculated the crystal as relaxed in r²SCAN+rVV10, with no atom moved, in B3LYP, which has 20% exact exchange at every range, with parameters fitted to molecules."], "structure": {"cell": {"a": 12.148}, "sites": [["In", "4a", 0.0337, 0.0337, 0.0337], ["In", "4a", 0.4642, 0.4642, 0.4642], ["In", "12b", 0.0318, 0.7488, 0.7832], ["In", "12b", 0.0287, 0.7517, 0.285], ["Cl", "4a", 0.2068, 0.2068, 0.2068], ["Cl", "4a", 0.8025, 0.8025, 0.8025], ["Cl", "12b", -0.0055, 0.3041, 0.9433], ["Cl", "12b", 0.0156, 0.3054, 0.4393]], "relaxed_in": "r²SCAN+rVV10", "starting_structure": "a measured one from the Crystallography Open Database"}, "values": {"band_gap_by_B3LYP_in_eV": 3.19}, "notes_on_the_results": {"notes": ["Band gap (B3LYP): 3.19 eV, direct, at a point near k = (0.25, 0, 0.19). r²SCAN+rVV10's own gap is 2.24 eV, and its least direct gap is 2.25 eV. Here k is in the reciprocal axes of the conventional cell."]}, "run_times": {"this_calculation": ["B3LYP single point with band energies (64 atoms, 4 k-points, bands at 3 k-points): 1.9 min on 32 vCPUs (AMD EPYC)."]}}